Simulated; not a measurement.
{"formula": "YCrO4", "space_group": "I4_122", "property": "relaxed structure and ground state", "method": {"name": "r²SCAN+U (U = 1 eV on Cr)", "program": "dft", "in_general": "The crystal is relaxed with density functional theory in a plane-wave PAW code, using r²SCAN+U, with spin. That is r²SCAN, a meta-GGA functional, with Dudarev's U of 1.4 eV on Ti, 1 eV on V, 1 eV on Cr, 1.7 eV on Mn, 2.5 eV on Fe, 2.3 eV on Co, 2.4 eV on Ni, 2.7 eV on Mo and 3 eV on W. DFT starts from a learned potential's guess (PET-MAD or PET-OMat) where that lies near the starting structure, and from the starting structure too where the guess goes far. A few collinear magnetic orders are tried wherever a moment survives, and the relaxation keeps the starting symmetry unless such an order, or an order of the orbitals, lowers it. All this is at 0 K, for perfectly ordered crystals, without zero-point energy, spin–orbit coupling or long-range dispersion forces. Each U acts on the metal's d orbitals, made orthogonal to its neighbours' orbitals. Shinagawa et al. fitted the values to oxides' enthalpies and cathodes' voltages (2026, arXiv:2611.35542), and we refitted V's and Fe's to measured enthalpies, since theirs act on other orbitals and are too strong on these. With a U the d electrons can settle in several states. So where a magnetic ion's electrons have a choice of orbitals, or a magnet has little or no gap, the DFT code searches for the lowest state within the cell. Where its orbitals have less symmetry than the crystal, the atoms are free to follow. Bonding puts some charge into orbitals that are formally empty, most often under 0.4 of an electron for each orbital and spin, but up to about 0.75 in those that point at the anions around trivalent or tetravalent Mn or Ni. So a d shell's printed occupations add up to more than its ion's count, by about 0.3 for a divalent ion in an oxide, 1 for a trivalent one, 2 for a tetravalent one, and 2 to 4.5 where it is formally empty.", "caveats": ["The reference energies of O₂, F₂, Cl₂ and each metal with a U, and most values of U, were fitted to measured formation enthalpies, which may have included this crystal's."]}, "caution": "Some of these results are doubtful; see the notes after them.", "structure": {"cell": {"a": 7.114, "c": 6.245}, "sites": [["Y", "4a", 0, 0, 0], ["Cr", "4b", 0, 0, 0.5], ["O", "16g", 0.0049, 0.6829, 0.9237]], "relaxed_in": "r²SCAN+U (U = 1 eV on Cr)", "starting_structure": "a measured one from the Crystallography Open Database", "before_relaxation": {"space_group": "I4_1/amd", "origin_choice": 2, "cell": {"a": 7.112, "c": 6.251}, "sites": [["Y", "4a", 0, 0.75, 0.125], ["Cr", "4b", 0, 0.25, 0.375], ["O", "16h", 0, 0.068, 0.207]]}}, "values": {"volume_Å3_per_atom": 13.17, "density_g_per_cm3": 4.31, "formation_energy_eV_per_atom": -2.792, "band_gap_eV": 0.39, "least_direct_gap_eV": 0.62, "magnetic_order": "ferromagnetic", "net_spin_moment_μB_per_formula_unit": 1.0, "largest_atomic_spin_moment_μB": 0.8}, "measured": ["Measured at an unlisted temperature, in space group I4_1/amd: a = 7.112 Å and c = 6.251 Å (Comptes Rendus Hebdomadaires des Seances de l'Academie des Sciences 259, 411, 1964; COD 1008143). The relaxed volume is the same. The relaxed crystal is less symmetric than the measured one: its atoms are displaced by up to 0.05 Å."], "notes_on_the_results": {"notes": ["Relaxed YCrO₄: space group I4_122, which is within 0.1 Å of space group I4_1/amd, 12 atoms in the primitive cell, 13.17 Å³ per atom, 4.31 g/cm³", "The crystal began in space group I4_1/amd with 12 atoms in the primitive cell, and lost some of that symmetry.", "Neighbours: Y has 8 O (4 at 2.31 and 4 at 2.42 Å). Cr has 4 O at 1.69 Å [CrO₄ tetrahedron, angles 100 to 116°]. O has 1 Cr at 1.69 Å and 2 Y at 2.31 and 2.42 Å. The shortest Y–Cr distance is 3.12 Å, Y–Y 3.88 Å and Cr–Cr 3.88 Å.", "Formation energy: −2.792 eV per atom, from hcp Y (space group P6_3/mmc, ferromagnetic in r²SCAN, unlike the real metal; the moments lower it by about 40 meV per atom), Cr's fitted energy and O₂'s fitted energy.", "Magnetism: ferromagnetic, with a net moment of 1.00 μB per formula unit (μ₀M = 0.147 T). The moments within atomic spheres, whose radii are about 0.4 of each atom's shortest bond and so grow with it, are Cr 0.80 μB.", "This is the lowest state found from 13 collinear starts. On the structure relaxed from parallel spins, rougher runs with fewer k-points give the states these energies in meV per Cr, by the share of Cr–Cr pairs that are opposed: parallel, 0; 1/4 at 3.88 Å, 1/4 at 5.88 Å and half at 5.92 Å, +4.3; 1/4 at 3.88 Å, 3/4 at 5.88 Å and half at 5.92 Å, +4.6; half at 3.88 Å, half at 5.88 Å and half at 5.92 Å, +7.8; all at 3.88 Å, all at 5.88 Å and none at 5.92 Å, +14.8. With each relaxed and with the full k-points, the best other state of short period lies 4.5 meV per Cr higher. An order that turns over less often, as with two layers up and two down, or unevenly, as with one spin in four, lies closer to parallel spins, at +4.2 meV per Cr with the full k-points, but isn't counted as the best other state. The list leaves out further states, from +8.6 up.", "Occupations of the d shells' natural orbitals, out of 1 for each spin, with U = 1 eV on Cr: Cr, majority 0.95, 0.45, 0.43, 0.40, 0.38 and minority 0.38, 0.36 × 2, 0.32, 0.25.", "These electrons may settle in several states, and this is the lowest that a search found in this cell. Their orbitals have less symmetry than the starting structure, and the atoms were free to follow. A run that starts from free atoms' orbitals, with high parallel spins, ends instead in a metal. That lies 4 meV per atom above the lowest state that a search of the orbitals finds, with both on a starting guess that a learned potential had relaxed and DFT hadn't.", "Band gap (r²SCAN+U): 0.39 eV, indirect, from a point near k = (0.5, 0.5, 0.44) to a point near k = (0.22, 0.15, 0). Both edges belong to the majority spin. The least direct gap within one spin is 0.62 eV, at a point near k = (0.31, 0.31, 0.18). Here k is in the reciprocal axes of the conventional cell."]}, "run_times": {"this_calculation": ["r²SCAN+U single point, 24 runs: from 5 s (12 atoms, 72 k-points, light settings) to 2.9 min (24 atoms, 48 k-points, spin-polarised, light settings) on 4 vCPUs, summing to 14 min.", "r²SCAN+U search for the lowest filling of the orbitals, 3 runs (12 atoms, 3×3×3 k-mesh, spin-polarised, light settings): 6 s to 2.7 min each on 4 vCPUs, summing to 3.6 min.", "r²SCAN+U relaxation, 4 runs (12 atoms, spin-polarised): from 14 s (5×5×5 k-mesh, 2 steps) to 50 s (5×5×5 k-mesh, 4 steps) on 4 vCPUs, summing to 1.8 min.", "r²SCAN+U relaxation, 2 runs (spin-polarised, 5 steps): 40 s (24 atoms, 128 k-points) and 71 s (48 atoms, 64 k-points) on 16 vCPUs.", "r²SCAN+U single point with band energies, 3 runs (12 atoms, 256 k-points, spin-polarised): from 33 s (bands at 10 k-points) to 53 s (bands at 40 k-points) on 4 vCPUs (Intel Xeon), summing to 2.2 min.", "Together these used 2.0 vCPU-hours."]}}